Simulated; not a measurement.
{"formula": "Cs2HgCoCl6", "space_group": "Fm-3m", "property": "band gap", "method": {"name": "HSE06, without phonons or spin–orbit coupling, but for the values that name the coupling", "program": "dft", "known_error": "In our tests on 44 magnetic insulators of 3d metals, HSE06 missed the measured gap, mostly an edge of absorption, by 0.7 eV on average, and was usually too wide."}, "notes": ["Whether the gap is direct is judged in the zone of the magnetic cell, which is twice as large as the crystal's primitive cell and folds its bands.", "That is with the moments along c, and is only an estimate, since a magnet's band edges may be other states in the two methods.", "The remaining notes are on the crystal's structure and ground state.", "r²SCAN+U+rVV10 can choose the wrong magnetic order, or give one to a crystal that really has none."], "caution": "The crystal's structure or ground state is in some doubt; see the notes after the results.", "structure": {"cell": {"a": 10.234}, "sites": [["Cs", "8c", 0.25, 0.25, 0.25], ["Hg", "4a", 0, 0, 0], ["Co", "4b", 0.5, 0.5, 0.5], ["Cl", "24e", 0.2601, 0, 0]], "relaxed_in": "r²SCAN+U+rVV10 (U = 2.3 eV on Co)", "starting_structure": "a calculated one from the Open Quantum Materials Database"}, "values": {"band_gap_eV": 1.9, "gap_type": "direct", "least_direct_gap_eV": 1.9, "band_gap_with_spin_orbit_eV": 1.88, "sizes_of_the_largest_moments_within_atomic_spheres_μB": {"Co": 2.67}}, "ground_state": {"method": "r²SCAN+U+rVV10", "program": "dft", "energy_above_hull_meV_per_atom": 19, "band_gap_eV": 1.18, "band_gap_with_spin_orbit_eV": 1.16, "magnetic_order": "antiferromagnetic", "kind_of_order_is_decided_in_this_method": false}, "notes_on_the_results": {"notes": ["The gap with spin–orbit coupling is HSE06's, less the 0.02 eV that the coupling takes from the gap in r²SCAN+U+rVV10 on this structure.", "The remaining notes are on the crystal's structure and ground state.", "The magnetic order is undecided, since the states that were compared may fill their orbitals differently."]}, "run_times": {"this_property": ["HSE06 single point with band energies (20 atoms, 18 k-points, bands at 1 k-point, spin-polarised): 2.0 min on 16 vCPUs (Intel Xeon)."]}}